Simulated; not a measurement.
{"formula": "LaSb3Te6", "space_group": "P2_1/m", "property": "point defect", "of": {"defect": "Sb on La's site"}, "method": {"name": "HSE06 supercell at one k-point, with the atoms held where r²SCAN+rVV10 left them after a search in PBEsol, and corrected for its size", "program": "VASP 6.6.1, with our DFT code for the band gap and the permittivities, and pydefect 0.10.1 for the correction"}, "notes": ["Charges from +2 to 0 were calculated, in a supercell of 60 atoms whose images lie 12.9 Å apart. There, at one mean-value k-point, away from Γ, VASP relaxed ten defect structures with PBEsol, and then, with r²SCAN+rVV10, the best at each charge that the defect held. A relaxation stops, often at its first step in the second functional, once it is predicted to gain under 4 meV more in the first or 8 meV in the second, and that gain is counted. One that runs out of steps may have up to 50 meV left. The size correction (after Kumagai and Oba) uses a static permittivity of 23 to 55 by axis.", "Only the nearest neighbours are listed, so longer bonds may be left out.", "The remaining notes are on the crystal's structure and ground state.", "Without spin–orbit coupling, a narrow gap in r²SCAN+rVV10 of a compound of Sb, Te, Hg or Tl can be too wide as well as too narrow.", "With spin–orbit coupling a gap in r²SCAN+rVV10 is usually too narrow, so it needn't be nearer the real one than the gap without."], "caution": "Some of these results are doubtful; see the notes after them.", "values": {"host_band_gap_eV": 0.83, "stable_charges": [0], "further_charges_may_be_stable": true, "transition_levels": []}, "structure": {"cell": {"a": 13.04, "b": 4.298, "c": 13.028, "beta": 109.71}, "sites": [["La", "2e", 0.1941, 0.25, 0.0425], ["Sb", "2e", 0.3466, 0.25, 0.4537], ["Sb", "2e", 0.6073, 0.25, 0.1432], ["Sb", "2e", 0.9508, 0.25, 0.6917], ["Te", "2e", 0.1286, 0.25, 0.476], ["Te", "2e", 0.2346, 0.25, 0.798], ["Te", "2e", 0.5659, 0.25, 0.3867], ["Te", "2e", 0.6013, 0.25, 0.9208], ["Te", "2e", 0.756, 0.25, 0.7456], ["Te", "2e", 0.9743, 0.25, 0.1141]], "relaxed_in": "r²SCAN+rVV10", "starting_structure": "a guess, made by putting other elements into a known structure and scaling its cell"}, "ground_state": {"method": "r²SCAN+rVV10", "program": "our DFT code", "energy_above_hull_meV_per_atom": 33, "magnetic_order": "none"}, "notes_on_the_results": {"notes": ["VASP then ran HSE06 on one of the defect's structures and on the perfect cell, with the atoms held. Those are the states that were stable in r²SCAN or might become so, and the hybrid hasn't tested any other charge. The valence-band top is the perfect cell's highest level, moved by r²SCAN's step from its k-point to the true top, and the gap of 0.8 eV is HSE06's by our DFT code. These values leave out spin–orbit coupling, which narrows the ground state's gap by 0.18 eV.", "The defect is neutral at every Fermi level, with no level found in the gap. No positive state was found to be stable in the gap. No negative state was found to be stable in the gap.", "Counting from the valence-band top, the study from r²SCAN+rVV10's energies, in the same gap, has no level in the gap.", "At a charge of 0, it has 4 Te at 2.86 to 3.18 Å, where La had 8 Te at 3.25 to 3.40 Å (of which 4 Te are now 3.74 to 3.83 Å away), and lies 0.6 Å off the site.", "No run was made at a negative charge, since the search stops where PBEsol shows no level of the defect's own for more electrons, so such a state isn't ruled out.", "The remaining notes are on the crystal's structure and ground state.", "The ground state's band edges weren't searched for again with spin–orbit coupling, so its gap with that may be too wide."], "on_the_method": {"known_error": "This sort of defect wasn't checked systematically, but donors' levels deeper than 0.1 eV were 0.3 eV from measured ones on average, and anion vacancies' 0.5 eV."}}, "run_times": {"this_property": ["Our DFT code, r²SCAN single point (20 atoms, 18 k-points): 24 s on 4 vCPUs (AMD EPYC).", "Our DFT code, r²SCAN single point (20 atoms, 56 k-points): 14 s on 16 vCPUs (AMD EPYC).", "Our DFT code, r²SCAN single point with band energies, 5 runs (20 atoms): from 13 s (36 k-points, bands at 4 k-points) to 44 s (40 k-points, bands at 86 k-points) on 16 vCPUs, summing to 2.1 min.", "Our DFT code, HSE06 single point with band energies (20 atoms, 18 k-points, bands at 3 k-points): 3.8 min on 32 vCPUs (Intel Xeon).", "Our DFT code, r²SCAN DFPT Γ-point phonons, permittivity and Born charges with their ground state (20 atoms, 56 k-points, 312-point k-mesh for the density and further k-points of its own for the field's response): 5.5 min on 32 vCPUs (AMD EPYC).", "pydefect, finite-size charge corrections, 5 runs: 2 to 3 s each on 4 vCPUs (AMD EPYC), summing to 14 s.", "Its runs, timed or not, include those on the perfect crystal, and the semilocal search for the defect's structures."]}}